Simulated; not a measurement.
{"material": "amorphous Sb₄₃Ge₁₄Se₂₆Te₁₇", "family": "selector and phase-change alloys", "design": {"base": "Sb", "second": "Se", "second_percent": 26, "third": "Te", "third_percent": 17, "fourth": "Ge", "fourth_percent": 14}, "nominal_atomic_percent": {"Ge": 14.0, "Sb": 43.0, "Se": 26.0, "Te": 17.0}, "method": "One cell of this glass, which learned potentials quenched from the melt and DFT then relaxed. One cell's values scatter about the glass's. The melts were cooled under a load, which was chosen to bring six trial glasses near their measured densities. So fast a quench leaves more disorder than a real glass has, and the composition may really crystallise or unmix. VASP then calculated the cells in r²SCAN+rVV10 at one k-point, without spin. A cell counts as relaxed if no force is over 0.15 eV/Å. A learned potential proposes how the ions follow a strain or a field, and directions in which it slides are pinned. That can leave one cell's modulus a fifth too high. The moduli are Voigt's averages, an upper bound. Neighbours are counted within 0.4 Å of the sum of their covalent radii but not across four-membered rings, and their means are over the atoms. The mean bond length averages each kind of bond's median. The formation energy is from the elements' crystals and molecules, whose runs had their own cutoff and k-meshes, with no correction. The electrons' responses are plain r²SCAN's. The spectrum is of independent electrons on a finer mesh, with the empty bands raised by HSE06's shift. Tauc's line is fitted where α is 100,000 to 400,000 per cm. The index is at 1550 nm, from that spectrum alone. The index leaves out the defects' absorption, below the Tauc gap or under 0.25 eV in r²SCAN. A nearly gapless cell's index can be a fifth from the others'.", "check_against_measurements": {"summary": "Against measurements on chalcogenide films and glasses, this method's mean error, and its root-mean-square error in a change, were: density 3% low and 4% (32 cases, and 1 with no value); Young's modulus 14% low and 20% (32 cases); index 7% high and 11% (18 cases); dielectric constant κ 4% high and 24% (8 cases, and 2 with no value); Tauc gap 22% low and 29% (27 cases). Over amorphous materials of all sorts, they were 1% high and 2% for 50 bond lengths, and 1% high and 13% for 53 coordination numbers. Between like materials the Tauc gap did no better than predicting no change. There were too few cases to judge dielectric constant κ. No formation energy or thermal conductivity was compared.", "properties": {"density": {"bar": "met", "least_change_taken_as_resolved": "10%"}, "Young's modulus": {"bar": "missed, with an error in a change of 20%, against a bar of 13% and 44% for predicting no change", "least_change_taken_as_resolved": "22%"}, "refractive index": {"bar": "missed, with an error in a change of 11%, against a bar of 3.5% and 22% for predicting no change", "least_change_taken_as_resolved": "13%"}, "mean bond length": {"bar": "missed, with an error in a change of 2.7% among films, against a bar of 2% and 22% for predicting no change", "least_change_taken_as_resolved": "4%"}, "mean coordination number": {"bar": "missed, with an error in a change of 13% (15% among films), against a bar of 10% and 69% for predicting no change", "least_change_taken_as_resolved": "17%"}}, "failed": {"Tauc gap, between like materials": "an error in a change of 29%, against a bar of 9% and 24% for predicting no change"}}, "atoms_in_the_cell": {"Ge": 14, "Sb": 42, "Se": 26, "Te": 17}, "density_g_per_cm3": 5.661, "youngs_modulus_gpa": 26.274, "mean_coordination": 2.808, "mean_bond_length_angstrom": 2.738, "formation_energy_ev_per_atom": -0.039, "bulk_modulus_gpa": 21.988, "shear_modulus_gpa": 10.099, "failures": [], "structure_from_the_learned_potential": {"cubic_cell_side_angstrom": 14.343, "positions_angstrom": {"Ge": [[12.083, 3.36, 5.321], [2.686, 3.537, 6.636], [3.81, 10.928, 5.27], [13.866, 7.893, 10.151], [7.497, 13.951, 1.775], [11.546, 9.271, 3.76], [10.518, 11.684, 9.295], [0.251, 7.16, 13.733], [9.845, 11.262, 1.215], [3.188, 0.425, 4.764], [9.223, 0.609, 0.144], [2.869, 10.088, 1.005], [3.617, 3.084, 12.426], [9.937, 7.39, 3.392]], "Sb": [[5.763, 11.775, 9.073], [11.736, 4.833, 12.634], [12.007, 0.126, 6.913], [5.3, 3.216, 6.397], [8.67, 3.585, 4.118], [5.648, 0.283, 5.888], [0.98, 3.989, 10.804], [8.086, 3.076, 10.041], [2.924, 10.643, 11.483], [0.525, 11.65, 3.194], [2.185, 0.225, 10.341], [5.566, 1.99, 14.224], [0.128, 5.93, 7.061], [1.157, 1.384, 6.248], [14.15, 4.566, 14.22], [13.135, 9.965, 6.878], [6.747, 10.147, 2.866], [12.139, 13.724, 9.675], [6.688, 12.014, 13.01], [5.58, 4.222, 9.104], [11.7, 2.826, 7.906], [3.043, 8.564, 4.305], [5.118, 3.597, 2.48], [2.444, 5.211, 8.662], [9.341, 5.702, 9.798], [12.857, 5.338, 9.985], [10.361, 6.384, 0.909], [2.208, 11.397, 7.349], [8.876, 2.772, 7.294], [3.263, 12.552, 3.282], [4.151, 6.5, 14.257], [0.074, 3.05, 4.028], [9.363, 10.035, 7.5], [2.269, 14.179, 0.478], [0.24, 0.118, 2.535], [5.93, 5.468, 4.723], [9.105, 14.274, 6.802], [1.814, 5.268, 4.806], [12.967, 0.045, 13.159], [6.256, 7.951, 10.614], [13.193, 10.049, 11.669], [7.264, 4.202, 13.424]], "Se": [[7.543, 10.182, 10.244], [12.401, 7.972, 13.224], [6.565, 5.986, 0.858], [8.45, 7.009, 11.863], [0.8, 8.335, 8.015], [4.849, 8.155, 2.495], [6.845, 1.073, 3.614], [4.356, 1.922, 10.32], [3.036, 4.564, 1.199], [10.658, 10.315, 11.267], [10.605, 1.783, 4.201], [0.948, 1.304, 13.085], [0.304, 1.824, 9.487], [4.569, 12.805, 11.544], [13.626, 8.582, 4.691], [12.382, 0.601, 1.264], [4.078, 9.712, 9.129], [4.903, 5.211, 11.991], [5.644, 12.581, 0.995], [3.091, 2.041, 3.001], [3.363, 13.676, 7.987], [12.03, 10.476, 1.734], [1.3, 8.187, 1.277], [9.938, 12.689, 13.678], [8.832, 12.376, 3.088], [0.246, 12.305, 5.747]], "Te": [[12.8, 5.603, 2.157], [11.232, 8.025, 7.996], [11.306, 2.062, 11.966], [8.577, 13.525, 9.508], [7.931, 8.324, 4.748], [1.103, 11.727, 13.948], [6.262, 11.423, 5.962], [7.349, 0.581, 12.523], [0.1, 12.155, 9.72], [8.249, 9.292, 0.57], [1.783, 7.523, 11.611], [4.37, 7.215, 6.418], [9.385, 3.703, 1.214], [10.448, 5.577, 5.295], [4.817, 9.542, 13.273], [7.206, 6.703, 8.13], [10.877, 11.273, 5.38]]}}, "structure_relaxed_by_dft": {"cubic_cell_side_angstrom": 14.482, "positions_angstrom": {"Ge": [[12.286, 3.462, 5.278], [2.747, 3.5, 6.742], [3.756, 10.975, 5.432], [14.026, 7.932, 10.184], [7.695, 14.246, 1.788], [11.632, 9.494, 3.77], [10.684, 11.55, 9.134], [0.271, 7.217, 13.801], [9.962, 11.5, 1.215], [3.284, 0.414, 4.778], [9.372, 0.678, 14.48], [2.779, 10.196, 1.035], [3.65, 2.999, 12.503], [10.179, 7.491, 3.267]], "Sb": [[5.777, 11.965, 9.162], [11.889, 4.751, 12.75], [12.134, 0.218, 7.026], [5.419, 3.086, 6.673], [8.839, 3.513, 4.267], [5.702, 0.221, 6.015], [1.037, 4.132, 10.895], [8.296, 3.209, 10.187], [2.907, 10.905, 11.673], [0.559, 11.774, 3.327], [2.126, 0.265, 10.35], [5.569, 1.974, 14.327], [0.135, 5.895, 7.023], [1.191, 1.328, 6.283], [14.359, 4.575, 14.275], [13.175, 10.064, 6.998], [6.887, 10.318, 2.985], [12.076, 13.807, 9.756], [6.601, 12.145, 13.222], [5.69, 4.223, 9.32], [11.896, 2.97, 7.889], [3.178, 8.568, 4.386], [5.185, 3.663, 2.537], [2.445, 5.301, 8.667], [9.5, 5.893, 10.164], [12.983, 5.368, 10.112], [10.52, 6.253, 0.795], [2.071, 11.486, 7.493], [9.015, 2.966, 7.408], [3.302, 12.598, 3.368], [4.119, 6.569, 14.48], [0.188, 3.076, 4.056], [9.31, 9.682, 7.388], [2.19, 14.204, 0.393], [0.214, 0.104, 2.532], [6.123, 5.323, 4.95], [9.213, 0.099, 6.827], [1.921, 5.269, 4.869], [13.047, 14.316, 13.248], [6.241, 8.106, 10.65], [13.207, 10.059, 11.722], [7.174, 4.266, 13.495]], "Se": [[7.5, 10.366, 10.426], [12.548, 8.089, 13.333], [6.546, 5.994, 0.891], [8.26, 7.085, 12.135], [0.737, 8.384, 8.022], [4.943, 8.455, 2.467], [6.994, 1.171, 3.668], [4.54, 2.007, 10.361], [3.016, 4.719, 1.43], [10.696, 10.3, 11.244], [10.841, 1.821, 4.141], [0.878, 1.141, 13.119], [0.313, 1.976, 9.576], [4.453, 13.08, 11.89], [13.721, 8.812, 4.734], [12.541, 0.592, 1.197], [4.013, 9.974, 9.313], [4.837, 5.233, 12.213], [5.788, 12.854, 1.146], [3.212, 1.916, 2.912], [3.381, 13.782, 7.985], [12.143, 10.731, 1.746], [1.346, 8.171, 1.249], [10.046, 12.824, 13.739], [9.032, 12.638, 3.092], [0.163, 12.489, 5.835]], "Te": [[12.932, 5.501, 2.088], [11.414, 7.954, 7.988], [11.492, 1.983, 11.988], [8.748, 13.528, 9.433], [8.082, 8.248, 4.684], [0.907, 11.768, 14.13], [6.239, 11.326, 6.288], [7.366, 0.599, 12.613], [0.159, 12.602, 9.908], [8.331, 9.503, 0.665], [1.779, 7.653, 11.689], [4.751, 7.32, 6.43], [9.226, 3.734, 1.236], [10.666, 5.656, 5.213], [4.761, 9.685, 13.452], [7.475, 6.897, 8.285], [10.858, 11.346, 5.555]]}}, "run_times": ["melt and quench on a learned NEP in LAMMPS, and an anneal on PET-MAD-S 1.6, 6 runs (99 to 101 atoms): 744 to 1,174 s each on 4 vCPUs (AMD EPYC, Intel Xeon).", "r²SCAN+rVV10 relaxation in VASP, 6 runs (99 to 101 atoms): 476 to 1,038 s each on 16 vCPUs (AMD EPYC, Intel Xeon).", "r²SCAN response to a field in VASP, with no result, 2 runs: 111 to 9,824 s each on 16 vCPUs (AMD EPYC).", "r²SCAN+rVV10 elastic constants in VASP, 6 runs (99 to 101 atoms): 654 to 1,407 s each on 16 vCPUs (AMD EPYC, Intel Xeon).", "HSE06 levels in VASP, 4 runs (99 to 101 atoms): 192 to 245 s each on 16 vCPUs (AMD EPYC, Intel Xeon).", "r²SCAN optical spectrum in VASP, 4 runs (99 to 101 atoms): 378 to 832 s each on 16 vCPUs (AMD EPYC, Intel Xeon).", "r²SCAN response to a field in VASP, 2 runs (101 atoms): 2,712 to 3,123 s each on 16 vCPUs (AMD EPYC, Intel Xeon).", "r²SCAN+rVV10 force constants in VASP, 2 runs (101 atoms): 638 to 732 s each on 16 vCPUs (AMD EPYC, Intel Xeon)."]}